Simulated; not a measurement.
{"formula": "RbEuPS4", "space_group": "P2_1/m", "property": "Mössbauer parameters", "of": {"nucleus": "151Eu"}, "method": {"name": "r²SCAN+rVV10", "program": "dft", "known_error": "In our tests its isomer shifts missed 26 measured ones by 1.3 mm/s on average, of a range of 14."}, "notes": ["The parameters are for atoms at rest. Velocities are for the γ ray of 21.54 keV. The coupling is eQVzz, for the ground level's tabulated quadrupole moment Q of +903 mb (Stone, IAEA, INDC(NDS)-0833, 2021).", "The isomer shift is against EuF₃, from the density at the nucleus by a straight line that is fitted to the measured shifts of 26 sites. It spreads the shifts of Eu(II) about half as widely again as they are measured. For Eu(III) it has held only in oxides and a fluoride. Beside Cl and Br, r²SCAN left that ion partly divalent, and its shift 4 mm/s too low. We haven't compared this nucleus's calculated couplings with measured ones.", "Spin–orbit coupling is left out, which can move the gradients at and beside Eu. In our tests it moved some heavy elements' by next to nothing, and Bi's in Bi₂Se₃ by over half.", "The gradients are those of the magnetic state, whose order, uneven filling of the orbitals or slight distortion can give a site a gradient or an asymmetry that the structure's symmetry forbids.", "The remaining notes are on the crystal's structure and ground state.", "r²SCAN can make the volume of a compound of divalent Eu 5% too small.", "r²SCAN puts europium's filled 4f states too high, so the real gap may be much wider than r²SCAN's.", "r²SCAN+rVV10 can choose the wrong magnetic order, or give one to a crystal that really has none."], "caution": "The crystal's structure or ground state is in some doubt; see the notes after the results.", "values": {"sites": {"Eu": {"isomer_shift_mm_per_s": -12.7, "quadrupole_coupling_mm_per_s": -11.34, "Vzz_1e21_V_per_m2": -9.02, "asymmetry": 0.41, "Vzz_axis": "at 31° to its shortest bond (to S)"}}}, "structure": {"cell": {"a": 6.363, "b": 6.645, "c": 9.046, "beta": 108.97}, "sites": [["Rb", "2e", 0.1976, 0.25, 0.4211], ["Eu", "2e", 0.281, 0.25, 0.9618], ["P", "2e", 0.6898, 0.25, 0.805], ["S", "2e", 0.8612, 0.25, 0.041], ["S", "2e", 0.8964, 0.25, 0.6746], ["S", "4f", 0.5127, 0.5026, 0.2398]], "relaxed_in": "r²SCAN+rVV10", "starting_structure": "a calculated one from the Open Quantum Materials Database"}, "ground_state": {"method": "r²SCAN+rVV10", "program": "dft", "energy_above_hull_meV_per_atom": 0, "magnetic_order": "ferromagnetic", "kind_of_order_is_decided_in_this_method": false}, "notes_on_the_results": {"notes": ["No hyperfine field is given, since in our tests at Eu and Gd its contact part was 3 to 8 times the whole measured field.", "The remaining notes are on the crystal's structure and ground state.", "The magnetic order is undecided, since the lowest states are too close to rank with confidence."]}, "run_times": {"this_property": ["r²SCAN+rVV10 single point with electric field gradients (14 atoms, 120 k-points, spin-polarised): 48 s on 16 vCPUs (Intel Xeon)."]}}